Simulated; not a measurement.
{"formula": "Cu3TaTe3Se", "space_group": "R3m", "property": "second-order optical susceptibility", "method": {"name": "r²SCAN perturbation theory to third order, for the electrons at low frequency with the ions held, on the structure from r²SCAN+rVV10", "program": "The DFT code, with our own scripts for the figures over directions", "known_error": "In our tests on CdTe, ZnGeP₂, GaAs and ZnO, whose gaps in r²SCAN are under 1.5 eV, the largest entries were 1.2, 1.2, 1.35 and 3.2 times those measured with infrared light (ZnO's by Zu et al., arXiv:2304.14532), and a smaller entry was far rougher."}, "notes": ["The response has local fields but no excitons, and keeps r²SCAN's own gap, which is about 1.2 eV on its k-mesh, though a mesh can miss the band edges.", "d is half of χ⁽²⁾, in Voigt's notation with x along a and z along c. Symmetry, and Kleinman's at low frequency, gives the entries that aren't listed, and all change sign in the inverted crystal.", "A powder's d is Kurtz and Perry's root mean square over orientations, which ignores phase matching. The largest d is a size, without its sign.", "Copper's filled 3d levels lie too high in r²SCAN, which often makes the gap far too narrow, so the electrons' response may be several times too large.", "The values leave out spin–orbit coupling.", "The remaining notes are on the crystal's structure and ground state.", "r²SCAN+rVV10 puts Cu's and Ag's filled d levels too high, so such a compound's gap is typically 0.6 to 1.1 eV too narrow, and can close."], "structure": {"cell": {"a": 8.21, "c": 10.213}, "sites": [["Cu", "9b", 0.1645, 0.8355, 0], ["Ta", "3a", 0, 0, 0.1674], ["Te", "9b", 0.1757, 0.8243, 0.2537], ["Se", "3a", 0, 0, 0.9283]], "relaxed_in": "r²SCAN+rVV10", "starting_structure": "a guess, made by putting other elements into another crystal's structure, and relaxing or resizing it with learned potentials"}, "values": {"powder_d_pm_per_V": 21.7, "largest_d_with_pump_and_harmonic_polarised_alike_pm_per_V": 31.5, "light_polarised_for_that_d": "at θ = 79° from z and φ = −30° from x", "d_pm_per_V": {"d22": 29.5, "d33": -14.3, "d31": 6.66}, "refractive_indices_for_light_polarised": {"across c": 2.916, "along c": 2.829}, "miller_ratio_pm_per_V": 0.055}, "ground_state": {"method": "r²SCAN+rVV10", "program": "dft", "energy_above_hull_meV_per_atom": 2, "magnetic_order": "none"}, "notes_on_the_results": {"notes": ["Miller's ratio is the powder's d over the cube of the mean linear susceptibility. The run bounds its own numerical error at 0.04 pm/V in an entry of d."]}, "run_times": {"this_property": ["r²SCAN DFPT Raman tensors and χ⁽²⁾ with their ground state (8 atoms, 4×4×4 k-mesh, 7×7×7 k-mesh for the density and further k-points of its own for the field's response): 2.3 min on 16 vCPUs (AMD EPYC)."]}}